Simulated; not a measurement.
{"molecule": "SbF2Cl", "what": "The cross section and rate for the ionisation of chlorodifluoroantimony by electrons, with its polarisability, in the gas", "formula": "ClF2Sb", "about": "Each species is calculated as one molecule in vacuum, in its lowest form found. Molecules are chosen to fill series, and some have never been made.", "series": ["The ions of MF2Cl, in the gas", "The ions of SbClX2, in the gas", "The ions of SbF2X, in the gas", "The ions of SbFₙCl, in the gas", "The ions of SbF₃₋ₙClₙ, in the gas"], "method": {"structure": "The lowest form found of the neutral, a singlet, from starts that the learned potential OrbMol-v2 proposed. It was relaxed in ωB97X-D3(BJ), in PySCF.", "cross_section": "The binary-encounter-Bethe (BEB) model of Kim and Rudd (Phys. Rev. A 50, 3954), a formula with no fitted constant, on the binding and kinetic energies of Hartree–Fock orbitals from PySCF 2.15.1. Those are in def2-TZVP. The level with the largest share (91%) of the orbital that ωB97X-D3(BJ)'s ion lacks is moved to ωB97M-V's vertical ionisation energy, as is any that lies above that, and the others keep Hartree–Fock's energies, which are often too deep. The rates depend strongly on those levels, so they're rougher than the peak. It's the total over all the ions that a collision gives, but leaves out excitation followed by autoionisation. Orbitals of like energies are listed together. Atoms beyond Ne have that basis uncontracted, and SBKJC core potentials, after Huo and Kim (Chem. Phys. Lett. 319, 576). Ionisation from those cores is left out.", "on_G₀W₀'s_levels": "The same sum, on ωB97X-D3(BJ)'s orbitals in that basis, with their binding energies from PySCF's G₀W₀ (density-fitted, by analytic continuation), and with no level moved. Each estimates a band of the photoelectron spectrum, without spin–orbit coupling, though beyond about 20 eV a real band often breaks up into satellites. Levels that DFT puts deeper than 40 eV only keep DFT's energies, and are marked so. A level's make-up is Löwdin's, in the free atoms' orbitals.", "dipole_and_polarisability": "ωB97M-V without its VV10 term, in PySCF, with all electrons in x2c-TZVPPall and diffuse functions. The polarisability is the electronic part alone, from the dipole in small static fields."}, "checks_against_measurements": ["On 13 measured peak cross sections of main-group molecules (etchants, CO2 and halides of Si, Ga, Ge and Sn), BEB on Hartree–Fock's levels is off by a mean of 1.54 Å² (20.6%), and it misses the limits that were set beforehand (20% in values, 50% in their differences, and 85% of those with the right sign). Its mean signed error is -9.8%, and its largest is 3.71 Å². Its differences between related molecules are 38% off, and 10 of the 11 that are clearly not zero have the right sign. On those 13, BEB on G₀W₀'s levels is off by 22.7%, and misses the limits too. On 7 more (alcohols, oxides of nitrogen and C2H2), which are too few to judge, the two are off by 12.5% and 20.6%, or 16.1% and 19.5% with a rough value for SiMe4.", "The rates, and the cross sections away from the peak, aren't checked.", "On 240 measured photoelectron bands up to 20 eV, of 50 small closed-shell molecules with no metal (matched in order), G₀W₀ is off by a mean of 0.24 eV (1.6%) and at most 1.0 eV, which passes the limit of 3% that was set beforehand. On 58 measured first bands of closed shells, many with heavy atoms, G₀W₀ is off by a mean of 0.15 eV (1.3%) and at most 0.5 eV, which passes the limit of 3% that was set beforehand. Radicals' aren't checked.", "On 16 measured polarisabilities (of hydrides, halides, three metallocenes and OsO4), ωB97M-V is off by a mean of 0.31 Å³ (3.6%), which passes the limit of 6% that was set beforehand, as do its trends. It had no case like this one, so this counts as unchecked."], "vertical_ionisation_energy_eV": {"ωB97M-V": 11.54, "PBE0-D3(BJ)": 11.42, "r²SCAN-D4": 11.29, "B2GP-PLYP-D3(BJ)": 11.54, "CCSD(T)": 11.54}, "Hartree–Fock_orbitals_[binding_eV,kinetic_eV,electrons]": [[11.9, 26.9, 2, "moved to the ionisation energy"], [13.3, 24.5, 4], [15.8, 43.0, 2], [17.0, 85.6, 2], [17.5, 82.5, 2], [18.0, 74.0, 4], [18.4, 74.7, 2], [21.7, 47.3, 2], [30.1, 14.4, 2], [42.5, 103.1, 4], [715.2, 1013.4, 4]], "BEB_cross_section_Å²": {"12 eV": 0.0459, "15 eV": 0.614, "20 eV": 2.11, "30 eV": 4.76, "50 eV": 7.2, "70 eV": 7.93, "100 eV": 7.99, "200 eV": 6.68, "500 eV": 4.1, "1000 eV": 2.53}, "its_peak": {"eV": 86, "Å²": 8.05}, "BEB_rate_coefficient_for_Maxwellian_electrons_m³_per_s": {"kT = 2 eV": {"value": 8.2e-17, "with_the_methods'_highest_and_lowest_ionisation_energies": [8.2e-17, 9e-17]}, "kT = 3 eV": {"value": 9e-16, "with_the_methods'_highest_and_lowest_ionisation_energies": [9e-16, 9.6e-16]}, "kT = 5 eV": {"value": 7.4e-15, "with_the_methods'_highest_and_lowest_ionisation_energies": [7.4e-15, 7.7e-15]}, "kT = 10 eV": {"value": 4.6e-14, "with_the_methods'_highest_and_lowest_ionisation_energies": [4.6e-14, 4.7e-14]}}, "on_G₀W₀'s_levels": {"G₀W₀_levels_[binding_eV,kinetic_eV,electrons,make-up]": [[11.7, 33.5, 2, "37% Cl 3p, 23% Sb 5s"], [12.5, 28.2, 4, "88% Cl 3p"], [14.5, 62.0, 2, "64% F 2p, 27% Cl 3p"], [14.7, 86.8, 2, "99% F 2p"], [15.1, 82.2, 2, "97% F 2p"], [15.7, 68.9, 2, "82% F 2p"], [15.9, 59.2, 2, "66% F 2p"], [16.4, 74.4, 2, "86% F 2p"], [19.6, 39.8, 2, "41% Sb 5s, 37% F 2p"], [25.5, 14.7, 2, "84% Cl 3s"], [36.3, 103.2, 4, "90% F 2s"], [673.5, 1012.9, 4, "100% F 1s", "DFT's"]], "BEB_cross_section_Å²": {"12 eV": 0.0275, "15 eV": 0.73, "20 eV": 2.65, "30 eV": 5.63, "50 eV": 8.3, "70 eV": 9.07, "100 eV": 9.08, "200 eV": 7.55, "500 eV": 4.61, "1000 eV": 2.84}, "its_peak": {"eV": 84, "Å²": 9.17}, "BEB_rate_coefficient_for_Maxwellian_electrons_m³_per_s": {"kT = 2 eV": 1e-16, "kT = 3 eV": 1.1e-15, "kT = 5 eV": 9.1e-15, "kT = 10 eV": 5.5e-14}, "agreement": "Its first level, at 11.68 eV, is 1% above ωB97M-V's vertical ionisation energy. Its peak is 14% above that on Hartree–Fock's levels, and its rate at kT = 3 eV is 23% above theirs."}, "in_ωB97M-V": {"dipole_moment_D": 3.34, "mean_polarisability_Å³": 7.73}, "atoms_in_ωB97X-D3(BJ)_Å": "Sb 0.000 0.000 0.000; F -0.982 1.233 1.048; F 0.061 1.125 -1.521; Cl 2.074 0.592 0.821", "run_times": ["ωB97X-D3(BJ) relaxations of a neutral species, with its vibrations, and its single points in four functionals and with spin–orbit coupling, and its ions at that structure, its Hartree–Fock orbitals and its dipole in small fields, in PySCF (4 atoms): 310 s on 4 vCPUs (AMD EPYC).", "ωB97X-D3(BJ) single points of a neutral and its cation, with the neutral's Hartree–Fock orbitals and G0W0 levels, in PySCF (4 atoms): 30 s on 4 vCPUs (AMD EPYC)."]}